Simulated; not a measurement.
{"formula": "Ba2LaInS5", "space_group": "Cmc2_1", "property": "refractive index and optical absorption", "method": {"name": "r²SCAN+rVV10 by independent particles, moved to HSE06's gap, without excitons, local fields, phonons or spin–orbit coupling", "program": "dft", "known_error": "In our tests on 54 crystals with direct gaps over 1.2 eV, it missed the refractive index measured below the gap by 3% on average, while Abbe numbers were about a quarter too high, and absorption near the edge was often only half the measured."}, "notes": ["r²SCAN+rVV10 misplaces the f levels of La, so the transitions from or to them are unreliable.", "The onsets share the error of HSE06's gap. In our tests on 150 semiconductors to which it gave 1 to 4 eV, HSE06 missed the measured gap by 0.3 eV on average, and was up to about 1 eV too narrow in ionic ones.", "The remaining notes are on the crystal's structure and ground state.", "The gap in r²SCAN+rVV10 is typically 20 to 30% too narrow, by our tests."], "structure": {"cell": {"a": 4.232, "b": 18.173, "c": 12.894}, "sites": [["Ba", "4a", 0, 0.1118, 0], ["Ba", "4a", 0, 0.1312, 0.3706], ["La", "4a", 0, 0.2122, 0.6669], ["In", "4a", 0, 0.4569, 0.2416], ["S", "4a", 0, 0.0461, 0.6359], ["S", "4a", 0, 0.2882, 0.0197], ["S", "4a", 0, 0.3214, 0.3154], ["S", "4a", 0, 0.365, 0.6831], ["S", "4a", 0, 0.493, 0.9148]], "relaxed_in": "r²SCAN+rVV10", "starting_structure": "a calculated one from the Alexandria database"}, "values": {"refractive_index_at_long_wavelengths": 2.33, "electronic_permittivity": 5.43, "refractive_index_at_589_nm": 2.47, "refractive_index_at_589_nm_by_polarisation": {"along a": 2.49, "along b": 2.44, "along c": 2.47}, "birefringence_at_long_wavelengths": 0.04, "birefringence_at_589_nm": 0.047, "abbe_number": null, "onset_of_direct_absorption_at_1_per_μm_eV": 2.69, "onset_above_band_gap_eV": 0.15, "onset_of_direct_absorption_at_10_per_μm_eV": 3.83, "direct_absorption_at_589_nm_per_μm": 0, "efficiency_of_an_ideal_solar_cell_0.5_μm_thick_by_direct_absorption_percent": 9.2}, "ground_state": {"method": "r²SCAN+rVV10", "program": "dft", "energy_above_hull_meV_per_atom": 24, "magnetic_order": "none"}, "notes_on_the_results": {"notes": ["Every transition is moved up by 0.56 eV, which makes the least direct gap 2.54 eV, as in HSE06. That is also its band gap.", "The transition across r²SCAN+rVV10's least direct gap, at Γ, is allowed: its Kane energy 2|p|²/m is 1.01 eV, as a mean over polarisations (0.00 along a, 3.0 along b and 0.00 along c).", "Some polarisation reaches 1 per μm at 2.57 eV, and at 2.73 eV all of them do, a spread of 0.16 eV. By axis, it is first reached at 2.73 eV along a, 2.57 eV along b and 2.72 eV along c.", "Up to 10 eV, the mean ε₂, smoothed, has peaks of 7.5 at 5.3 eV and 8.1 at 7.3 eV.", "The mean index rises by 0.1473 from 656 to 486 nm, for an Abbe number of 10.0, which doesn't count, since the crystal absorbs at or near those wavelengths.", "Sunlight (AM1.5G) offers 5.7 mA/cm² above the band gap of 2.54 eV, of which a film 500 nm thick on a mirror, with no reflection at its front, absorbs 4.5. With only the radiative loss of a perfect absorber with that gap, a film's efficiency would be 9.2%."]}, "run_times": {"this_property": ["HSE06 single point with band energies (18 atoms, 20 k-points, bands at 3 k-points): 44 s on 16 vCPUs (AMD EPYC).", "r²SCAN+rVV10 single point with independent-particle optics, 2 runs (18 atoms, 40 k-points): 90 s (1 k-point for the optics, 77 empty bands) and 21 min (133 empty bands) on 4 vCPUs (AMD EPYC).", "Together these used 1.7 vCPU-hours."]}}